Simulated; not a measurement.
{"formula": "Ba6AgI5", "space_group": "C2/m", "property": "magnetic ground state among collinear orders", "method": {"name": "r²SCAN+rVV10", "program": "dft", "known_error": "On oxides and halides that come out as metals without a U in our tests, it told rightly whether a magnet has a net moment or is an antiferromagnet in 25 of 44, and gave moments to 32 of 38 that have no magnetic order. Its competing phases and elements may have used any of our builds. Put on one zero, their energies agreed within 0.13 meV per atom in nine of ten, but about one magnetic run in fifty ended in another state."}, "notes": ["The moments are spins alone, and a site's is that within a sphere whose radius is about 0.4 of its atom's shortest bond.", "A label such as Ba1 counts that element's sites, in the structure's order.", "The values with spin–orbit coupling rest on a further run, with no atom moved and the spins started along c. All the others leave it out.", "Without a U, r²SCAN+rVV10 can turn an insulating oxide or halide with moments into a metal.", "r²SCAN+rVV10 can give a metal moments that are too large, or that the real one lacks, and can choose the wrong order."], "caution": "Some of these results are doubtful; see the notes after them.", "structure": {"cell": {"a": 8.608, "b": 14.734, "c": 8.44, "beta": 109.44}, "sites": [["Ag", "2a", 0, 0, 0], ["Ba", "4i", 0.2323, 0, 0.7505], ["Ba", "8j", 0.2353, 0.1582, 0.2351], ["I", "2d", 0, 0.5, 0.5], ["I", "4g", 0, 0.3366, 0], ["I", "4h", 0, 0.179, 0.5]], "relaxed_in": "r²SCAN+rVV10", "starting_structure": "a calculated one from the Alexandria database"}, "values": {"magnetic_order": "antiferromagnetic", "kind_of_order_is_decided_in_this_method": true, "net_moment_μB_per_formula_unit": 0.0, "site_moments_μB": {"Ag": [0.17, -0.17], "Ba1": [0.09, -0.09], "Ba2": [0.08, -0.08]}, "with_spin_orbit": {"sizes_of_spin_moments_μB": {"Ag": 0.17}}, "without_it_on_the_same_k_points": {"sizes_of_spin_moments_μB": {"Ag": 0.17}}, "list_of_orders": [{"order": "the ground state's order (spins opposed in all of the Ag–Ag pairs at 8.43 Å and all at 8.52 Å)", "energy_meV_per_magnetic_atom": -36}, {"order": "spins opposed in all of the Ag–Ag pairs at 8.43 Å and half at 8.52 Å", "energy_meV_per_magnetic_atom": -26}, {"order": "spins opposed in none of the Ag–Ag pairs at 8.43 Å and half at 8.52 Å", "energy_meV_per_magnetic_atom": -20}, {"order": "spins opposed in all of the Ag–Ag pairs at 8.43 Å and none at 8.52 Å", "energy_meV_per_magnetic_atom": -13.1}, {"order": "parallel spins", "energy_meV_per_magnetic_atom": 0}]}, "ground_state": {"method": "r²SCAN+rVV10", "program": "dft", "energy_above_hull_meV_per_atom": 0}, "notes_on_the_results": {"notes": ["By their coarse meshes of k-points, the list's energies can be several meV off.", "Spins are opposed in all of the Ag–Ag pairs at 8.44 Å and in all at 8.53 Å.", "This is the lowest state found from seven collinear starts. The list's distances and energies, per Ag, are from rougher runs with fewer k-points, on the structure relaxed from parallel spins. With the two compared states relaxed and with the full k-points, this state lies 36 meV per Ag below parallel spins. The list leaves out further states, from −9.8 up."]}}